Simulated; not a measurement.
{"formula": "Mg3Sn5", "space_group": "P4/mmm", "property": "Mössbauer parameters", "of": {"nucleus": "119Sn"}, "method": {"name": "r²SCAN", "program": "dft", "known_error": "In our tests its isomer shifts missed 27 measured ones by 0.12 mm/s on average, and its splittings were typically a quarter off, and too large for tin(II)."}, "notes": ["The parameters are for atoms at rest. Velocities are for the γ ray of 23.87 keV. The splitting has the sign of eQVzz, for the excited level's tabulated quadrupole moment Q of −132 mb (Stone, IAEA, INDC(NDS)-0833, 2021). A site's number counts its element's sites in the structure's order.", "The isomer shift is against CaSnO₃ or SnO₂, from the density at the nucleus by a straight line that is fitted to the measured shifts of 27 sites. How well it ranks similar crystals hasn't been tested.", "Spin–orbit coupling is left out, which can move the gradients at and beside Sn. In our tests it moved some heavy elements' by next to nothing, and Bi's in Bi₂Se₃ by over half.", "The remaining notes are on the crystal's structure and ground state.", "r²SCAN puts grey tin, the reference for Sn, about 0.1 eV per atom too far below white tin, the metal (against the real difference in Mehl et al., arXiv:2010.07168). So a metal's formation energy can be about 0.1 eV too high for each Sn atom, as our fit to measured intermetallics also finds, with a wide scatter. That changes its energy above the hull only where elemental Sn is a competing phase."], "structure": {"cell": {"a": 3.365, "c": 17.282}, "sites": [["Mg", "1a", 0, 0, 0], ["Mg", "2h", 0.5, 0.5, 0.3807], ["Sn", "1b", 0, 0, 0.5], ["Sn", "2g", 0, 0, 0.2616], ["Sn", "2h", 0.5, 0.5, 0.1202]], "relaxed_in": "r²SCAN", "starting_structure": "a calculated one from the Alexandria database"}, "values": {"sites": {"Sn1": {"isomer_shift_mm_per_s": 2.47, "quadrupole_splitting_mm_per_s": 0.77, "Vzz_1e21_V_per_m2": -9.33, "asymmetry": 0, "Vzz_axis": "along c"}, "Sn2": {"isomer_shift_mm_per_s": 2.74, "quadrupole_splitting_mm_per_s": 0.08, "Vzz_1e21_V_per_m2": -1.01, "asymmetry": 0, "Vzz_axis": "along c"}, "Sn3": {"isomer_shift_mm_per_s": 2.72, "quadrupole_splitting_mm_per_s": 0.2, "Vzz_1e21_V_per_m2": -2.46, "asymmetry": 0, "Vzz_axis": "along c"}}, "mean_isomer_shift_mm_per_s": 2.68}, "ground_state": {"method": "r²SCAN", "program": "dft", "energy_above_hull_meV_per_atom": 164, "magnetic_order": "none"}, "notes_on_the_results": {"notes": ["At Sn3, a coarser mesh of k-points changes the quadrupole splitting by 0.01 mm/s.", "By Löwdin's projections, Sn1's valence shell holds 1.77 s and 3.36 p electrons, of which the p orbital along the axis of Vzz holds 1.31 electrons, and the two across it 1.02 each on average; Sn2's valence shell holds 1.75 s and 2.75 p electrons, of which the p orbital along the axis of Vzz holds 0.97 electrons, and the two across it 0.89 each on average; Sn3's valence shell holds 1.75 s and 2.77 p electrons, of which the p orbital along the axis of Vzz holds 1.00 electrons, and the two across it 0.89 each on average. These counts move charge from anions to cations, so they compare only between sites with like neighbours, and to about 0.03 electron. In our tests such counts followed large changes of a gradient, but not always those of about 10%. In a few test crystals an s electron was worth about +3.6 mm/s of shift, and a p electron −0.4."]}, "run_times": {"this_property": ["r²SCAN single point with electric field gradients (8 atoms, 2,028 k-points): 18 s on 16 vCPUs (Intel Xeon).", "r²SCAN single point with electric field gradients (8 atoms, 968 k-points): 36 s on 4 vCPUs (Intel Xeon).", "r²SCAN single point (8 atoms, 484 k-points): 33 s on 4 vCPUs (Intel Xeon).", "Together these used 9.4 vCPU-minutes."]}}